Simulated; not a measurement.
{"formula": "C12H12F4O8Zn", "space_group": "P-1", "property": "surface energy and band edges", "of": {"face": "(1 1 0)", "termination": "H, with H3O3 at 0.83 Å beneath it as cut"}, "method": {"name": "r²SCAN+rVV10 on a slab, with HSE06 for the band edges that are marked so", "program": "dft", "known_error": "In our tests on ten faces, ionisation energies were on average 0.4 eV off in HSE06 and 0.8 in r²SCAN, and up to 1.1 and 1.7 too low (MgO), and seven faces' affinities 0.3 and 0.4 eV off on average, and up to 0.9 and 1.2; the surface energy is untested."}, "notes": ["Layers, chains or molecules can stay where the learned potential left them, with forces under the limit, so the outer atoms' moves are unsure.", "The cut isn't flat, but goes round some atoms.", "The cut breaks only hydrogen bonds, 2.2 H···O (1.65 Å) per nm², for the two new faces together.", "The slab is bare and stoichiometric. A learned potential (PET-OMat) chose its cut and starting positions, from which r²SCAN+rVV10 relaxed it, with its middle held. A reconstruction may have been missed.", "The remaining notes are on the crystal's structure and ground state.", "The gap in r²SCAN+rVV10 is typically 20 to 30% too narrow, by our tests."], "structure": {"cell": {"a": 4.99, "b": 8.788, "c": 9.176, "alpha": 116.73, "beta": 97.67, "gamma": 93.47}, "sites": [["Zn", "1a", 0, 0, 0], ["H", "2i", 0.0239, 0.2919, 0.7872], ["H", "2i", 0.1002, 0.0764, 0.6997], ["H", "2i", 0.0939, 0.2974, 0.043], ["H", "2i", 0.3904, 0.7977, 0.1329], ["H", "2i", 0.3979, 0.9267, 0.3489], ["H", "2i", 0.4829, 0.0779, 0.1873], ["C", "2i", 0.0056, 0.1718, 0.7955], ["C", "2i", 0.1961, 0.6723, 0.7674], ["C", "2i", 0.2906, 0.8941, 0.2245], ["C", "2i", 0.3505, 0.583, 0.6289], ["C", "2i", 0.3704, 0.6362, 0.5087], ["C", "2i", 0.4835, 0.4443, 0.6169], ["O", "2i", 0.0459, 0.5819, 0.8042], ["O", "2i", 0.1554, 0.197, 0.9521], ["O", "2i", 0.2333, 0.8362, 0.8364], ["O", "2i", 0.2976, 0.0452, 0.2013], ["F", "2i", 0.2401, 0.7651, 0.5091], ["F", "2i", 0.4839, 0.3909, 0.7318]], "relaxed_in": "r²SCAN+rVV10", "starting_structure": "a measured one from the Crystallography Open Database", "slab": {"atoms": 185, "thickness_A": 19.6, "surface_cell": {"a": 10.37, "b": 9.18, "gamma": 108.5}}}, "values": {"surface_energy_J_per_m2": 0.19, "ionisation_energy_eV": 6.23, "electron_affinity_eV": 2.81, "ionisation_energy_hse06_eV": 6.82, "electron_affinity_hse06_eV": 2.49, "gap_at_face_eV": 3.42, "tensile_surface_stress_averaged_over_directions_N_per_m": 0.1, "outer_atoms_move_out_from_slab_middle_A": {"H": -0.03}}, "ground_state": {"method": "r²SCAN+rVV10", "program": "dft", "energy_above_hull_meV_per_atom": 269, "magnetic_order": "none"}, "notes_on_the_results": {"notes": ["The remaining notes are on the crystal's structure and ground state.", "Its volume ends 6% smaller than in the measured structure from which it began. The calculation leaves out thermal and zero-point expansion."]}, "run_times": {"this_property": ["The learned potential PET-OMat, first guess at the structure, which DFT may not use (37 atoms): 18 s on 4 vCPUs (AMD EPYC).", "The learned potential PET-OMat, screening and relaxations of candidate slabs, 4 runs: from 3.6 min (at most 128 atoms, 1 face) to 10 min (at most 128 atoms, 13 faces) on 16 vCPUs, summing to 24 min.", "r²SCAN+rVV10 relaxation in a fixed cell, 6 runs (cell with vacuum): from 31 s (74 atoms, 8 k-points, 7 steps) to 2.0 min (111 atoms, 4 k-points, 11 steps) on 16 vCPUs (Intel Xeon), summing to 7.5 min.", "r²SCAN+rVV10 single point, 12 runs: from 8 s (37 atoms, 60 k-points) to 55 s (185 atoms, 6 k-points, cell with vacuum) on 16 vCPUs (Intel Xeon), summing to 5.1 min.", "r²SCAN+rVV10 single point with band energies, 5 runs: from 5 s (37 atoms, 20 k-points, bands at 1 k-point) to 4.1 min (185 atoms, 6 k-points, bands at 17 k-points, cell with vacuum) on 16 vCPUs (Intel Xeon), summing to 7.3 min.", "HSE06 single point with band energies (37 atoms, 20 k-points, bands at 3 k-points): 24 s on 16 vCPUs (Intel Xeon).", "HSE06 single point, 3 runs (cell with vacuum): from 64 s (74 atoms, 6 k-points) to 2.0 min (111 atoms, 4 k-points) on 16 vCPUs (Intel Xeon), summing to 4.9 min.", "Together these used 13 vCPU-hours.", "These runs were for 3 cuts of its faces together."]}}